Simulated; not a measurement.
{"material": "amorphous SiO₂/largely crystalline HfO₂ with an oxide layer of 50% P and 50% W", "family": "dipole layers between amorphous silica and largely crystalline hafnia", "design": {"dopant": "W", "codopant": "P", "share": 50}, "added_cations_1e14_per_cm2": {"P": 3.63, "W": 3.63}, "method": "Learned potentials made this structure. NEP89 quenched the two films, and PET-MAD relaxed them, and then, with every mass set to 25 u, melted the middle of the stack at 5000 K, held it at 3200 K for 4.5 ps, cooled it to 1400 K in 9 ps and then to 100 K, and relaxed it. r²SCAN at 500 eV (PAW, Γ point, dipole correction) then relaxed it for up to 12 steps, towards 0.12 eV/Å. Atoms tagged 0 stayed where the potentials put them, and those tagged 2 moved as one body. The undoped stacks' and crystalline oxides' values were calculated beforehand in the DFT code, with the same PAW files. A threshold shift is the vacuum step of a blank, which is the same stack with a layer of HfO₂, less this stack's. In trials with P alone, no chain of bonds joined the silica to the hafnia in 3 of 16 cells. The shift of such a cell is that of two separate faces with the oxide between them, and not of a bonded gate stack.", "check_against_measurements": "This method missed its check: for six elements, differences between mean shifts were 0.32 V off, where 0.25 was allowed and predicting no change gives 0.44. That supports a large change's direction, and not its size. The other quantities are unchecked. No measured shift was compared for P. No measured shift was compared for W.", "limits": "There is no silicon channel, gate metal or fixed charge, and the layer was put at the interface by hand. The potentials have no explicit long-range electrostatics. PET-MAD's energies favour large dipoles more than r²SCAN's do, so it probably exaggerates differences between layers. The slab's free faces can set its gap. The melt's height is fixed by an assumed volume for each oxide, which the added thickness mostly repeats.", "note": "This is one small glass. Its step scatters from glass to glass by 0.6 to 1.2 V, depending on the layer, so only the mean of many is a prediction. A state's shares are as the DFT code divides it among the atoms, and another division would give other shares.", "zero_of_the_shifts": "The blank only adds HfO₂ to HfO₂, which should shift nothing, yet its vacuum step lies 0.26 ± 0.05 V from that of the stack with no layer, for an unknown cause. So the zero of these shifts is unsure by about that much, and those from the blank were mostly more negative than the measured ones.", "threshold_shift_of_all_cells_V": {"mean": -0.335, "standard_error": 0.097, "cells": 124, "mean_from_the_stack_with_no_layer": -0.058}, "r2SCAN": {"vacuum_step_hafnia_less_silica_eV": 0.028, "slab_gap_eV": 2.695, "highest_filled_state_shares": {"Si": 0.0, "O": 0.95, "Hf": 0.05, "W": 0.0, "P": 0.0}, "lowest_empty_state_shares": {"Si": 0.0, "O": 0.35, "Hf": 0.06, "W": 0.59, "P": 0.0}, "threshold_shift_V": -1.432, "largest_force_left_eV_per_angstrom": 0.484, "dopants": {"P": {"effective_coordination_number": 3.8, "oxygen_bond_angstrom": 1.536, "share_of_its_oxygens_on_Si": 0.21, "share_of_its_oxygens_on_Hf": 0.21}, "W": {"effective_coordination_number": 4.4, "oxygen_bond_angstrom": 1.83, "share_of_its_oxygens_on_Si": 0.05, "share_of_its_oxygens_on_Hf": 0.55}}, "Si_O_Si_bridges": 46, "oxygens_on_one_Si": 4, "O_O_bonds": 0}, "structure_from_the_learned_potentials": {"cell_angstrom": [10.5, 10.5, 30.0], "elements": "Si O Si O O Si Si O Si O O O O Si O Si O O O O Si O Si O O Si Si Si O O O O Si O O Si O O O Si O O O Si O Si O O O O O O O Si Si O O O O O O O Si Si Si O Si O O Si O O O Hf O O O Hf Hf O Hf O O O O O O O O O O Hf O O O Hf O O O Hf O O O O O Hf O O O Hf O Hf O Hf Hf O Hf O O O O O Hf Hf O Hf Hf O O O Hf O Hf Hf O O Hf O O O Hf O Hf Hf O W W O O O O O O O O O P O O P O O W O P O O O O O P W O O", "tags": "000011000110111111111010000111101010110101001101010011001110000000001100122111212212122122211111112122112221221221221211122211112212211221222111111111111111111111111111111111", "positions_angstrom": [[4.75, 7.036, 8.362], [2.42, 5.132, 5.616], [0.911, 1.338, 5.881], [9.968, 1.146, 5.112], [8.344, 0.508, 11.483], [7.269, 5.588, 9.005], [4.015, 5.354, 5.994], [6.361, 6.863, 8.572], [9.177, 10.267, 5.545], [10.104, 8.194, 9.493], [5.664, 0.732, 11.531], [8.077, 5.046, 7.714], [2.161, 8.806, 14.386], [4.249, 0.635, 10.746], [6.219, 4.568, 9.756], [0.282, 9.617, 10.005], [3.022, 4.302, 9.957], [8.304, 7.28, 12.35], [4.537, 0.796, 9.157], [1.718, 9.128, 9.29], [1.678, 4.665, 9.128], [4.184, 5.686, 7.602], [4.367, 8.155, 11.216], [8.884, 2.545, 7.826], [4.571, 6.675, 5.205], [6.017, 2.934, 5.968], [1.333, 4.062, 6.209], [7.072, 1.303, 10.992], [3.66, 7.325, 12.393], [6.989, 5.194, 12.204], [3.764, 9.641, 11.141], [9.097, 10.41, 7.185], [0.308, 3.742, 11.624], [2.568, 8.235, 5.225], [3.222, 1.818, 11.168], [8.727, 3.839, 6.853], [0.293, 10.029, 11.589], [7.106, 1.181, 9.378], [7.56, 3.459, 5.764], [8.445, 5.733, 11.717], [10.188, 4.301, 6.216], [7.135, 2.828, 11.454], [1.618, 2.688, 5.375], [0.97, 7.788, 8.577], [1.477, 6.28, 8.867], [9.797, 0.71, 12.148], [4.386, 8.223, 7.301], [10.313, 2.229, 11.949], [6.209, 0.022, 7.22], [10.039, 0.488, 9.489], [0.701, 8.116, 7.043], [10.209, 9.089, 5.024], [0.442, 4.057, 10.018], [3.192, 3.451, 11.329], [6.171, 10.5, 5.59], [0.667, 1.459, 7.48], [8.408, 5.922, 10.116], [4.662, 3.899, 11.879], [4.163, 7.37, 9.828], [5.818, 1.536, 5.129], [7.659, 10.104, 5.015], [1.819, 3.884, 7.731], [4.148, 8.184, 5.679], [5.887, 1.155, 8.33], [1.2, 8.951, 5.739], [4.926, 4.071, 5.576], [9.696, 1.158, 8.071], [5.078, 9.391, 5.089], [9.712, 4.839, 12.169], [6.172, 4.109, 11.325], [1.77, 10.483, 5.75], [5.759, 2.565, 7.539], [4.208, 4.108, 20.84], [4.323, 2.481, 24.561], [0.323, 9.485, 22.973], [3.212, 6.013, 19.838], [9.136, 2.528, 19.359], [5.432, 9.512, 20.844], [6.989, 7.731, 23.458], [4.22, 7.898, 20.922], [4.326, 5.98, 24.56], [3.18, 0.732, 24.983], [6.723, 0.704, 21.316], [5.622, 7.73, 24.93], [9.706, 4.807, 16.308], [0.325, 5.983, 22.972], [5.573, 9.484, 22.974], [6.493, 6.035, 19.462], [0.37, 4.231, 24.927], [8.099, 2.481, 23.169], [8.101, 5.982, 23.167], [2.675, 4.094, 19.383], [6.694, 7.786, 21.348], [9.535, 0.685, 21.031], [1.508, 4.198, 21.263], [5.08, 6.0, 20.878], [1.552, 9.845, 19.439], [1.575, 0.777, 21.393], [8.429, 4.232, 24.98], [0.181, 5.935, 20.731], [5.57, 2.483, 22.974], [3.181, 7.732, 24.982], [6.647, 2.378, 19.397], [1.508, 7.801, 21.351], [0.32, 2.48, 22.97], [9.575, 2.48, 24.557], [3.179, 4.232, 24.985], [0.799, 7.338, 19.077], [5.621, 4.23, 24.93], [9.577, 9.481, 24.561], [0.392, 9.903, 16.924], [9.574, 5.98, 24.558], [0.373, 0.733, 24.93], [7.867, 4.153, 19.629], [1.738, 4.232, 23.457], [2.851, 9.482, 23.17], [10.4, 6.149, 17.648], [5.573, 5.981, 22.973], [3.92, 9.852, 19.289], [6.682, 4.155, 21.318], [9.027, 5.874, 19.234], [8.431, 0.734, 24.985], [4.325, 9.482, 24.559], [6.988, 0.732, 23.459], [9.382, 7.661, 21.031], [0.079, 9.351, 20.842], [7.868, 7.641, 19.648], [3.87, 2.178, 19.246], [2.848, 2.482, 23.172], [2.852, 5.981, 23.17], [5.356, 2.461, 20.872], [5.621, 0.733, 24.932], [1.738, 0.731, 23.455], [2.716, 7.98, 19.482], [1.512, 2.176, 19.389], [8.1, 9.482, 23.177], [1.74, 7.732, 23.456], [4.107, 0.754, 21.291], [8.431, 7.729, 24.984], [0.372, 7.733, 24.929], [6.987, 4.232, 23.456], [8.122, 6.494, 15.206], [8.017, 0.793, 19.59], [0.039, 2.555, 20.833], [3.599, 6.336, 15.331], [7.94, 4.571, 15.916], [9.262, 9.546, 17.214], [6.171, 7.284, 13.843], [7.936, 3.359, 14.728], [3.245, 4.855, 17.426], [1.494, 6.423, 16.434], [6.096, 5.439, 15.643], [7.469, 4.026, 17.551], [8.599, 9.357, 15.398], [6.025, 8.165, 11.571], [7.446, 9.373, 13.214], [7.0, 7.996, 12.766], [1.175, 6.428, 13.486], [1.853, 3.814, 12.205], [8.102, 10.371, 14.358], [0.812, 4.82, 18.924], [8.314, 0.549, 17.522], [2.785, 0.771, 19.927], [7.081, 0.84, 14.686], [6.622, 6.874, 15.416], [9.455, 0.366, 13.713], [9.266, 9.478, 19.214], [9.434, 4.293, 21.102], [6.22, 7.97, 16.286], [8.944, 7.704, 17.521], [2.985, 6.215, 16.792], [2.604, 7.226, 13.948], [6.777, 9.428, 19.366], [3.441, 7.412, 17.618]]}, "structure_after_r2SCAN": {"cell_angstrom": [10.5, 10.5, 30.0], "elements": "Si O Si O O Si Si O Si O O O O Si O Si O O O O Si O Si O O Si Si Si O O O O Si O O Si O O O Si O O O Si O Si O O O O O O O Si Si O O O O O O O Si Si Si O Si O O Si O O O Hf O O O Hf Hf O Hf O O O O O O O O O O Hf O O O Hf O O O Hf O O O O O Hf O O O Hf O Hf O Hf Hf O Hf O O O O O Hf Hf O Hf Hf O O O Hf O Hf Hf O O Hf O O O Hf O Hf Hf O W W O O O O O O O O O P O O P O O W O P O O O O O P W O O", "tags": "000011000110111111111010000111101010110101001101010011001110000000001100122111212212122122211111112122112221221221221211122211112212211221222111111111111111111111111111111111", "positions_angstrom": [[4.75, 7.036, 8.362], [2.42, 5.132, 5.616], [0.911, 1.338, 5.881], [9.968, 1.146, 5.112], [8.403, 0.517, 11.487], [7.282, 5.6, 9.011], [4.015, 5.354, 5.994], [6.361, 6.863, 8.572], [9.177, 10.267, 5.545], [10.123, 8.195, 9.503], [5.709, 0.723, 11.524], [8.077, 5.046, 7.714], [2.11, 8.919, 14.301], [4.283, 0.622, 10.766], [6.249, 4.577, 9.766], [0.314, 9.624, 9.992], [3.063, 4.294, 9.939], [8.369, 7.321, 12.322], [4.548, 0.791, 9.164], [1.733, 9.135, 9.251], [1.717, 4.675, 9.128], [4.184, 5.686, 7.602], [4.404, 8.141, 11.307], [8.884, 2.545, 7.826], [4.571, 6.675, 5.205], [6.017, 2.934, 5.968], [1.333, 4.062, 6.209], [7.114, 1.299, 10.998], [3.709, 7.369, 12.532], [7.05, 5.202, 12.206], [3.797, 9.63, 11.158], [9.097, 10.41, 7.185], [0.358, 3.786, 11.623], [2.568, 8.235, 5.225], [3.274, 1.826, 11.176], [8.727, 3.839, 6.853], [0.366, 10.062, 11.557], [7.117, 1.178, 9.374], [7.56, 3.459, 5.764], [8.488, 5.776, 11.709], [10.188, 4.301, 6.216], [7.178, 2.832, 11.438], [1.618, 2.688, 5.375], [0.97, 7.788, 8.577], [1.516, 6.291, 8.848], [9.872, 0.744, 12.124], [4.386, 8.223, 7.301], [10.351, 2.269, 11.9], [6.209, 0.022, 7.22], [10.047, 0.479, 9.475], [0.701, 8.116, 7.043], [10.209, 9.089, 5.024], [0.477, 4.093, 10.011], [3.238, 3.458, 11.328], [6.171, 10.5, 5.59], [0.667, 1.459, 7.48], [8.429, 5.951, 10.104], [4.706, 3.914, 11.87], [4.234, 7.368, 9.879], [5.818, 1.536, 5.129], [7.659, 10.104, 5.015], [1.819, 3.884, 7.731], [4.148, 8.184, 5.679], [5.887, 1.155, 8.33], [1.2, 8.951, 5.739], [4.926, 4.071, 5.576], [9.696, 1.158, 8.071], [5.078, 9.391, 5.089], [9.779, 4.909, 12.149], [6.221, 4.118, 11.338], [1.77, 10.483, 5.75], [5.759, 2.565, 7.539], [4.747, 4.629, 20.972], [4.87, 2.999, 24.706], [0.869, 10.002, 23.117], [3.778, 6.535, 19.95], [9.698, 3.042, 19.538], [5.987, 10.013, 20.991], [7.536, 8.248, 23.603], [4.771, 8.405, 21.064], [4.872, 6.497, 24.705], [3.726, 1.249, 25.128], [7.264, 1.214, 21.446], [6.168, 8.247, 25.075], [10.247, 5.432, 16.365], [0.872, 6.501, 23.117], [6.12, 10.001, 23.119], [7.051, 6.538, 19.607], [0.917, 4.748, 25.072], [8.646, 2.998, 23.314], [8.648, 6.499, 23.312], [3.214, 4.619, 19.516], [7.24, 8.292, 21.488], [10.092, 1.182, 21.173], [2.054, 4.737, 21.387], [5.634, 6.51, 21.031], [2.105, 10.381, 19.543], [2.129, 1.285, 21.522], [8.976, 4.749, 25.125], [0.736, 6.462, 20.872], [6.117, 3.0, 23.119], [3.728, 8.25, 25.127], [7.21, 2.917, 19.566], [2.054, 8.307, 21.455], [0.866, 2.998, 23.114], [10.121, 2.998, 24.702], [3.725, 4.749, 25.13], [1.352, 7.901, 19.146], [6.167, 4.748, 25.075], [10.124, 9.998, 24.706], [0.667, 10.381, 16.769], [10.121, 6.498, 24.702], [0.92, 1.25, 25.074], [8.439, 4.673, 19.81], [2.284, 4.749, 23.601], [3.398, 10.0, 23.315], [10.921, 6.714, 17.786], [6.12, 6.498, 23.118], [4.488, 10.362, 19.445], [7.215, 4.687, 21.471], [9.594, 6.402, 19.37], [8.978, 1.251, 25.13], [4.872, 9.999, 24.704], [7.534, 1.249, 23.604], [9.939, 8.2, 21.147], [0.635, 9.876, 20.95], [8.408, 8.14, 19.797], [4.428, 2.685, 19.389], [3.395, 3.0, 23.316], [3.399, 6.498, 23.315], [5.901, 2.993, 21.022], [6.168, 1.25, 25.076], [2.284, 1.248, 23.6], [3.28, 8.492, 19.6], [2.058, 2.713, 19.552], [8.646, 9.999, 23.321], [2.286, 8.249, 23.601], [4.646, 1.269, 21.445], [8.977, 8.246, 25.129], [0.919, 8.25, 25.073], [7.534, 4.749, 23.601], [8.445, 6.862, 15.24], [8.57, 1.319, 19.755], [0.6, 3.07, 20.992], [4.111, 6.735, 15.407], [8.517, 4.964, 16.064], [9.595, 10.064, 17.309], [6.35, 7.28, 13.933], [8.61, 3.646, 14.989], [3.691, 5.365, 17.537], [2.01, 6.95, 16.384], [6.575, 5.613, 15.861], [8.15, 4.481, 17.73], [8.608, 9.853, 15.623], [6.071, 8.229, 11.686], [7.616, 9.364, 13.375], [7.098, 8.046, 12.841], [1.361, 6.345, 13.713], [1.901, 3.843, 12.189], [8.213, 10.591, 14.352], [1.356, 5.384, 19.04], [8.754, 1.118, 17.675], [3.35, 1.286, 20.075], [7.216, 1.149, 14.306], [6.922, 7.073, 15.508], [9.616, 0.394, 13.696], [9.833, 10.021, 19.284], [9.986, 4.827, 21.253], [6.458, 8.192, 16.311], [9.375, 8.204, 17.637], [3.501, 6.709, 16.856], [2.68, 7.325, 14.163], [7.337, 9.921, 19.502], [3.903, 7.912, 17.692]]}, "run_times": ["melt and quench of 2 cells with the learned potential PET-MAD, 64 runs (174 atoms): 2,220 to 6,675 s each on 4 vCPUs (AMD EPYC, Intel Xeon).", "r²SCAN relaxation, 128 runs (174 atoms): 137 to 687 s each on 16 vCPUs (AMD EPYC, Intel Xeon).", "HSE06 single point, 4 runs (174 atoms): 412 to 804 s each on 16 vCPUs (AMD EPYC, Intel Xeon)."]}